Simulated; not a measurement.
{"formula": "Cu2Nb8O21", "space_group": "C2/m", "property": "Bader charges", "method": {"name": "r²SCAN, with Bader's analysis of the density", "program": "our DFT code", "known_error": "In our tests on over 100 crystals, our DFT code's and VASP's mean charges of an element differed by 0.01 e in the median, and by about 0.3 e at most, in perchlorates, where our DFT code's match a calculation with all the electrons."}, "notes": ["Sites are numbered by element in the order of the structure's list, and are given only where an element's atoms differ by 0.05 e or more.", "A Bader charge is not an oxidation state: in a salt it's usually smaller, and in an alloy it also counts how the atoms share the space.", "Our own script averages the atoms' charges, and gives any maximum of the density on a bond between two like atoms of a non-metal or metalloid to those atoms.", "The remaining notes are on the crystal's structure and ground state.", "r²SCAN binds monovalent Cu in oxides too weakly against divalent Cu and the metal, by about 0.1 eV for each Cu atom in our test against measurement. So it makes Cu₂O unstable against CuO and Cu, though the real one is stable.", "r²SCAN puts Cu's and Ag's filled d levels too high, so such a compound's gap is typically 0.8 to 1.5 eV too narrow, and can close."], "structure": {"cell": {"a": 10.574, "b": 6.433, "c": 10.192, "beta": 100.25}, "sites": [["Cu", "4g", 0, 0.2497, 0], ["Nb", "4i", 0.0015, 0, 0.6857], ["Nb", "4i", 0.2445, 0, 0.9353], ["Nb", "4i", 0.3008, 0, 0.2725], ["Nb", "4i", 0.3797, 0, 0.666], ["O", "2c", 0, 0, 0.5], ["O", "4i", 0.0508, 0, 0.8899], ["O", "4i", 0.2028, 0, 0.7248], ["O", "4i", 0.3368, 0, 0.4898], ["O", "4i", 0.4119, 0, 0.8909], ["O", "8j", 0.0461, 0.3144, 0.688], ["O", "8j", 0.1579, 0.1838, 0.3129], ["O", "8j", 0.2297, 0.3197, 0.8927]], "relaxed_in": "r²SCAN", "starting_structure": "a measured one from the Crystallography Open Database"}, "values": {"mean_charges_e": {"Cu": 0.84, "Nb": 2.87, "O": -1.17}, "charges_of_unlike_sites_e": {"Nb1": 2.9, "Nb2": 2.81, "Nb3": 2.93, "Nb4": 2.85, "O1": -1.1, "O2": -1.22, "O3": -1.2, "O4": -1.04, "O5": -1.19, "O6": -1.18, "O7": -1.18, "O8": -1.2}, "mean_basin_volumes_Å3": {"Cu": 11.5, "Nb": 8.9, "O": 11.8}}, "ground_state": {"method": "r²SCAN", "program": "our DFT code", "energy_above_hull_meV_per_atom": 12, "magnetic_order": "none"}, "run_times": {"this_property": ["Our DFT code, r²SCAN single point with Bader charges (31 atoms, 108 k-points): 30 s on 16 vCPUs (Intel Xeon)."]}}